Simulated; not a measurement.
{"formula": "C30H34O8", "space_group": "C2", "property": "Bader charges", "method": {"name": "r²SCAN+rVV10, with Bader's analysis of the density", "program": "our DFT code", "known_error": "In our tests on over 100 crystals, our DFT code's and VASP's mean charges of an element differed by 0.01 e in the median, and by about 0.3 e at most, in perchlorates, where our DFT code's match a calculation with all the electrons."}, "notes": ["Sites are numbered by element in the order of the structure's list, and are given only where an element's atoms differ by 0.05 e or more.", "A Bader charge is not an oxidation state: in a salt it's usually smaller, and in an alloy it also counts how the atoms share the space.", "Our own script averages the atoms' charges, and gives any maximum of the density on a bond between two like atoms of a non-metal or metalloid to those atoms.", "The remaining notes are on the crystal's structure and ground state.", "In a crystal of molecules, the gap in r²SCAN+rVV10 was typically 35 to 45% narrower than by G₀W₀ in our tests."], "structure": {"cell": {"a": 15.14, "b": 5.949, "c": 14.558, "beta": 112.75}, "sites": [["C", "4c", 0.0317, 0, 0.0552], ["C", "4c", 0.0336, 0.474, 0.787], ["C", "4c", 0.0442, 0.8776, 0.747], ["C", "4c", 0.0616, 0.6386, 0.7226], ["C", "4c", 0.0689, 0.5207, 0.2238], ["C", "4c", 0.0796, 0.7652, 0.2004], ["C", "4c", 0.1168, 0.2603, 0.4809], ["C", "4c", 0.1315, 0.0829, 0.5475], ["C", "4c", 0.138, 0.0349, 0.079], ["C", "4c", 0.1678, 0.4593, 0.5123], ["C", "4c", 0.1845, 0.8312, 0.217], ["C", "4c", 0.1876, 0.8255, 0.0605], ["C", "4c", 0.1961, 0.1051, 0.6454], ["C", "4c", 0.2325, 0.482, 0.6103], ["C", "4c", 0.2461, 0.3058, 0.6773], ["H", "4c", 0.0084, 0.1401, 0.0898], ["H", "4c", 0.0194, 0.6048, 0.6436], ["H", "4c", 0.0403, 0.301, 0.7661], ["H", "4c", 0.0534, 0.9968, 0.6947], ["H", "4c", 0.0667, 0.2411, 0.4044], ["H", "4c", 0.0822, 0.4934, 0.8651], ["H", "4c", 0.0914, 0.4147, 0.1758], ["H", "4c", 0.0949, 0.9231, 0.8221], ["H", "4c", 0.0929, 0.9262, 0.5229], ["H", "4c", 0.118, 0.488, 0.3004], ["H", "4c", 0.137, 0.6198, 0.7345], ["H", "4c", 0.1404, 0.726, -0.0021], ["H", "4c", 0.1512, 0.1886, 0.0453], ["H", "4c", 0.1584, 0.5977, 0.4609], ["H", "4c", 0.2083, -0.0326, 0.6977], ["H", "4c", 0.2273, 0.1362, 0.3652], ["H", "4c", 0.2532, 0.8706, 0.0501], ["O", "4c", 0.02, 0.7922, 0.0975], ["O", "4c", 0.052, 0.9131, 0.2598], ["O", "4c", 0.1844, 0.0563, 0.1851], ["O", "4c", 0.2129, 0.6997, 0.1512]], "relaxed_in": "r²SCAN+rVV10", "starting_structure": "a measured one from the Crystallography Open Database"}, "values": {"mean_charges_e": {"C": 0.25, "H": 0.04, "O": -1.1}, "charges_of_unlike_sites_e": {"C1": 0.51, "C2": 0.03, "C3": 0.47, "C4": 0.01, "C5": 0.02, "C6": 1.01, "C7": -0.03, "C8": -0.03, "C9": 0.47, "C10": -0.04, "C11": 1.0, "C12": 0.47, "C13": -0.04, "C14": -0.02, "C15": -0.03, "H1": 0.04, "H2": 0.0, "H3": 0.02, "H4": 0.03, "H5": 0.05, "H6": -0.02, "H7": 0.04, "H8": 0.01, "H9": 0.04, "H10": 0.02, "H11": 0.04, "H12": 0.07, "H13": 0.05, "H14": 0.05, "H15": 0.07, "H16": 0.07, "H17": 0.02}, "mean_basin_volumes_Å3": {"C": 8.5, "H": 6.7, "O": 13.2}}, "ground_state": {"method": "r²SCAN+rVV10", "program": "our DFT code", "energy_above_hull_meV_per_atom": 206, "magnetic_order": "none"}, "notes_on_the_results": {"notes": ["The basins leave out 3% of the cell, where the density is under 0.001 electrons per bohr³.", "The remaining notes are on the crystal's structure and ground state.", "Its volume ends 6% smaller than in the measured structure from which it began. The calculation leaves out thermal and zero-point expansion."]}, "run_times": {"this_property": ["Our DFT code, r²SCAN+rVV10 single point with Bader charges (72 atoms, 100 k-points): 63 s on 16 vCPUs (AMD EPYC)."]}}